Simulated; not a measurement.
{"formula": "Na3Cd2FeO6", "space_group": "C2/m", "property": "electric field gradients and quadrupole couplings", "method": {"name": "r²SCAN+U (U = 2.5 eV on Fe)", "program": "dft", "known_error": "In our tests on 74 crystals, none a known magnet or with a U, 83 quadrupole couplings lay typically 10% from the measured ones, but small ones can be far off, and in four salts with nearly degenerate d orbitals Fe's Mössbauer splittings were mostly 1.6 to 3 times too large."}, "notes": ["The gradients are for atoms at rest. Vzz is the tensor's principal value of largest size. A coupling is the size of eQVzz/h, for the isotope's tabulated quadrupole moment Q (Stone, IAEA, INDC(NDS)-0833, 2021). A site's number counts its element's sites in the structure's order.", "The gradients are those of the magnetic state, whose order, uneven filling of the orbitals or slight distortion can give a site a gradient or an asymmetry that the structure's symmetry forbids. Where it makes a site's atoms differ, the largest is given. An NQR line leaves out the hyperfine field of that order, which would split it.", "The remaining notes are on the crystal's structure and ground state.", "In our tests on oxides, the gap in r²SCAN with a U missed measured ones by 0.5 eV on average, and was about as often too wide as too narrow.", "r²SCAN+U can choose the wrong magnetic order, or give one to a crystal that really has none."], "caution": "Some of these results are doubtful; see the notes after them.", "values": {"sites": {"Na1": {"Vzz_1e21_V_per_m2": -2.29, "asymmetry": 1.0, "isotope": "23Na", "quadrupole_coupling_size_MHz": 5.76, "highest_NQR_line_MHz": 3.32}, "Na2": {"Vzz_1e21_V_per_m2": -1.52, "asymmetry": 0.11, "Vzz_axis": "at 18° to its shortest bond (to O)", "isotope": "23Na", "quadrupole_coupling_size_MHz": 3.82, "highest_NQR_line_MHz": 1.91}, "Cd": {"Vzz_1e21_V_per_m2": 7.94, "asymmetry": 0.24}, "Fe": {"Vzz_1e21_V_per_m2": -1.58, "asymmetry": 0.09}, "O1": {"Vzz_1e21_V_per_m2": 10.2, "asymmetry": 0.23, "isotope": "17O", "quadrupole_coupling_size_MHz": 6.29, "highest_NQR_line_MHz": 1.87}, "O2": {"Vzz_1e21_V_per_m2": 10.6, "asymmetry": 0.14, "isotope": "17O", "quadrupole_coupling_size_MHz": 6.56, "highest_NQR_line_MHz": 1.96}}}, "structure": {"cell": {"a": 5.59, "b": 9.649, "c": 5.654, "beta": 109.89}, "sites": [["Na", "2a", 0, 0, 0], ["Na", "4g", 0, 0.3372, 0], ["Cd", "4h", 0, 0.1673, 0.5], ["Fe", "2d", 0, 0.5, 0.5], ["O", "4i", 0.288, 0, 0.7001], ["O", "8j", 0.2107, 0.3588, 0.7116]], "relaxed_in": "r²SCAN+U (U = 2.5 eV on Fe)", "starting_structure": "a calculated one from the Alexandria database"}, "ground_state": {"method": "r²SCAN+U", "program": "dft", "energy_above_hull_meV_per_atom": 24, "magnetic_order": "antiferromagnetic"}, "notes_on_the_results": {"notes": ["Where the asymmetry is near 1, Vzz's sign and axis say little."]}, "run_times": {"this_property": ["r²SCAN+U single point with electric field gradients (24 atoms, 144 k-points, spin-polarised): 73 s on 16 vCPUs (Intel Xeon)."]}}